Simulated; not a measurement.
{"formula": "KLaGeS4", "space_group": "P2_1", "property": "band gap", "method": {"name": "HSE06, without phonons or spin–orbit coupling, but for the values that name the coupling", "program": "dft", "known_error": "In our tests on 150 semiconductors to which it gave 1 to 4 eV, HSE06 missed the measured gap by 0.3 eV on average, and was up to about 1 eV too narrow in ionic ones."}, "notes": ["HSE06's band edges were sought on its k-mesh, at points where the ground state's bands lie at or near their edges, and where its own levels pointed to a narrower gap. So a place that symmetry doesn't fix is usually taken from those bands, and is only rough.", "Coordinates of k are in the reciprocal axes of the conventional cell."], "values": {"band_gap_eV": 3.34, "gap_type": "indirect", "valence_top_at": "Γ", "conduction_bottom_at": "zone-boundary point k = (0.5, 0, 0)", "least_direct_gap_eV": 3.5, "least_direct_gap_at": "near k = (0.09, 0, −0.13)", "band_gap_with_spin_orbit_eV": 3.33}, "measured": ["Measured: band gap 3.4 eV (monoclinic).", "Measured: band gap 3.34 eV."], "structure": {"cell": {"a": 6.664, "b": 6.704, "c": 8.609, "beta": 107.6}, "sites": [["K", "2a", 0.2311, 0, 0.4347], ["La", "2a", 0.2674, 0.0132, 0.9451], ["Ge", "2a", 0.2837, 0.4869, 0.1884], ["S", "2a", 0.0865, 0.4844, 0.3496], ["S", "2a", 0.0912, 0.4485, 0.9292], ["S", "2a", 0.481, 0.7438, 0.7661], ["S", "2a", 0.4853, 0.7549, 0.2217]], "relaxed_in": "r²SCAN+rVV10", "starting_structure": "a calculated one from the Materials Project"}, "ground_state": {"method": "r²SCAN+rVV10", "program": "dft", "energy_above_hull_meV_per_atom": 0, "band_gap_eV": 2.73, "magnetic_order": "none"}, "notes_on_the_results": {"notes": ["The gap with spin–orbit coupling is HSE06's, less the 0.01 eV that the coupling takes from the gap in r²SCAN on this structure."]}, "run_times": {"this_property": ["HSE06 single point with band energies (14 atoms, 24 k-points, bands at 6 k-points): 35 s on 16 vCPUs (AMD EPYC).", "r²SCAN single point (14 atoms, 24 k-points): 15 s on 4 vCPUs (AMD EPYC).", "r²SCAN single point (14 atoms, 120 k-points): 12 s on 16 vCPUs (AMD EPYC).", "r²SCAN single point with band energies, 2 runs (14 atoms, 24 k-points): 12 s (bands at 44 k-points) and 20 s (bands at 85 k-points) on 16 vCPUs (AMD EPYC).", "r²SCAN single point with band energies (14 atoms, 24 k-points, bands at 20 k-points): 21 s on 4 vCPUs (AMD EPYC).", "r²SCAN+SOC single point with band energies (14 atoms, 24 k-points, with a search for the band edges over many further k-points): 82 s on 16 vCPUs (AMD EPYC).", "Together these used 45 vCPU-minutes.", "Of these, the runs added for a study of the band edges with spin–orbit coupling (methods run: r²SCAN, r²SCAN+SOC) used 36 vCPU-minutes.", "A calculation may also rest on runs that weren't added for it."]}}